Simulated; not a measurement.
{"formula": "RuAsTe", "space_group": "P2_1/c", "property": "phonon spectrum", "method": {"name": "harmonic phonons by finite displacements in r²SCAN", "program": "The DFT code for the forces and phonopy 4.13 for the interpolation, with our own scripts for the force constants and sums", "known_error": "In our tests of r²SCAN on insulators without moments, the highest optical frequency at Γ, without any longitudinal shift, was typically 1.3% from the measured one (91 crystals) and the entropy at 298 K 1.2% (62), with nine in ten within about 6 and 4%, but one soft polar mode was 30% too low."}, "notes": ["The force constants are from frozen waves at 8 distinct wavevectors, on a superlattice that is at least 12 Å across.", "The LO–TO splitting is from Born charges and ε∞ found by perturbation theory with r²SCAN.", "The optical frequencies at Γ are without the shift of the longitudinal modes.", "The sums over the modes are given whether or not the crystal survives to each temperature, and leave out anharmonicity and thermal expansion.", "An instability between the calculated wavevectors could be missed, as could a weak one to a uniform strain.", "The Debye temperature is that of a Debye spectrum with the same mean frequency, and can lie far from the usual one, which rests on the sound waves.", "The dispersion's lines are in the reciprocal axes of the conventional cell, and run from Γ up to the wave that doubles the primitive cell. A point with * is interpolated, which is least sure for the lowest branches, and can make a real mode imaginary. At ζ = 0 the longitudinal modes have their shift for that direction.", "Wavevectors q are in the reciprocal axes of the conventional cell.", "The values leave out spin–orbit coupling.", "The remaining notes are on the crystal's structure and ground state.", "A crystal with this formula and space group has been made, but this one began from another, predicted structure, and needn't have the same arrangement of atoms."], "caution": "The crystal's structure or ground state is in some doubt; see the notes after the results.", "structure": {"cell": {"a": 6.357, "b": 6.332, "c": 6.471, "beta": 113.44}, "sites": [["Ru", "4e", 0.2361, 0.0077, 0.2115], ["As", "4e", 0.3585, 0.1365, 0.6153], ["Te", "4e", 0.1629, 0.6283, 0.3144]], "relaxed_in": "r²SCAN", "starting_structure": "a guess, made by putting other elements into a known structure and scaling its cell"}, "values": {"has_imaginary_modes": false, "highest_frequency_cm-1": 287, "optical_frequencies_at_gamma_cm-1": [96, 96, 122, 123, 126, 128, 151, 160, 161, 170, 183, 184, 187, 190, 194, 197, 199, 200, 203, 212, 213, 214, 219, 219, 220, 228, 233, 234, 236, 249, 252, 253, 264], "highest_longitudinal_frequency_at_gamma_cm-1": 287, "frequencies_at_zone_boundary_cm-1": {"q = (1/2, 0, 0)": [67, 74, 76, 84, 123, 128, 131, 134, 141, 144, 144, 148, 156, 167, 171, 181, 183, 192, 192, 200, 204, 212, 214, 217, 221, 223, 224, 226, 231, 236, 242, 245, 248, 263, 269, 276], "q = (0, 0, 1/2)": [70, 70, 80, 80, 128, 128, 135, 135, 139, 139, 145, 145, 155, 155, 179, 179, 193, 193, 199, 199, 209, 209, 214, 214, 221, 221, 224, 224, 236, 236, 239, 239, 256, 256, 274, 274], "q = (0, 1/2, 0)": [74, 74, 86, 86, 119, 119, 122, 122, 139, 139, 154, 154, 163, 163, 174, 174, 182, 182, 200, 200, 208, 208, 214, 214, 226, 226, 231, 231, 235, 235, 239, 239, 249, 249, 267, 267], "q = (1/2, 0, 1/2)": [94, 94, 100, 100, 112, 112, 134, 134, 138, 138, 148, 148, 160, 160, 172, 172, 188, 188, 192, 192, 208, 208, 213, 213, 221, 221, 228, 228, 234, 234, 242, 242, 251, 251, 273, 273], "q = (1/2, 1/2, 1/2)": [97, 97, 112, 112, 118, 118, 119, 119, 132, 132, 155, 155, 169, 169, 179, 179, 185, 185, 195, 195, 201, 201, 216, 216, 221, 221, 227, 227, 238, 238, 245, 245, 248, 248, 272, 272], "q = (1/2, 1/2, 0)": [99, 99, 106, 106, 115, 115, 126, 126, 133, 133, 143, 143, 166, 166, 178, 178, 182, 182, 196, 196, 205, 205, 215, 215, 223, 223, 231, 231, 237, 237, 248, 248, 254, 254, 272, 272], "q = (0, 1/2, 1/2)": [100, 100, 102, 102, 117, 117, 124, 124, 137, 137, 138, 138, 166, 166, 178, 178, 186, 186, 193, 193, 212, 212, 215, 215, 228, 228, 230, 230, 234, 234, 245, 245, 263, 263, 267, 267]}, "dispersion_cm-1": {"(ζ, 0, 0)": {"ζ = 0": [0, 0, 0, 96, 96, 122, 123, 126, 128, 151, 160, 162, 170, 183, 184, 187, 190, 195, 197, 199, 200, 203, 212, 213, 214, 219, 220, 220, 228, 233, 234, 249, 252, 253, 264, 281], "ζ = 1/4*": [39, 42, 74, 94, 98, 118, 127, 131, 132, 144, 156, 158, 170, 178, 179, 183, 186, 190, 193, 196, 204, 208, 214, 214, 215, 221, 225, 225, 231, 232, 242, 244, 248, 260, 267, 278], "ζ = 1/2": [67, 74, 76, 84, 123, 128, 131, 134, 141, 144, 144, 148, 156, 167, 171, 181, 183, 192, 192, 200, 204, 212, 214, 217, 221, 223, 224, 226, 231, 236, 242, 245, 248, 263, 269, 276]}, "(0, ζ, 0)": {"ζ = 0": [0, 0, 0, 96, 96, 122, 123, 126, 132, 151, 160, 161, 172, 183, 184, 187, 190, 194, 197, 199, 200, 204, 212, 214, 218, 219, 219, 227, 228, 233, 234, 236, 249, 252, 253, 285], "ζ = 1/4*": [37, 47, 75, 100, 103, 110, 119, 126, 128, 149, 153, 161, 169, 175, 181, 181, 189, 189, 195, 198, 202, 209, 211, 217, 218, 224, 225, 231, 231, 233, 235, 240, 248, 253, 254, 280], "ζ = 1/2": [74, 74, 86, 86, 119, 119, 122, 122, 139, 139, 154, 154, 163, 163, 174, 174, 182, 182, 200, 200, 208, 208, 214, 214, 226, 226, 231, 231, 235, 235, 239, 239, 249, 249, 267, 267]}, "(0, 0, ζ)": {"ζ = 0": [0, 0, 0, 96, 96, 122, 123, 126, 128, 151, 160, 161, 170, 183, 185, 187, 190, 195, 199, 200, 203, 206, 212, 213, 214, 219, 219, 220, 228, 233, 234, 240, 249, 253, 264, 287], "ζ = 1/4*": [40, 44, 76, 90, 98, 123, 125, 128, 131, 150, 151, 154, 167, 178, 182, 182, 189, 190, 199, 205, 205, 208, 208, 214, 217, 218, 224, 226, 228, 230, 241, 244, 248, 255, 265, 284], "ζ = 1/2": [70, 70, 80, 80, 128, 128, 135, 135, 139, 139, 145, 145, 155, 155, 179, 179, 193, 193, 199, 199, 209, 209, 214, 214, 221, 221, 224, 224, 236, 236, 239, 239, 256, 256, 274, 274]}}, "density_of_states": {"bin_width_cm-1": 20, "percent_of_modes": [0, 0, 1, 2, 5, 8, 11, 7, 9, 10, 14, 16, 10, 6, 0]}, "mean_frequency_cm-1": 183, "mean_frequency_by_element_cm-1": {"Ru": 202, "As": 186, "Te": 162}, "debye_temperature_of_the_mean_frequency_K": 352, "widest_gap_cm-1": 0, "zero_point_energy_meV_per_atom": 34.1, "vibrational_free_energy_meV_per_atom": {"50 K": 34, "100 K": 31, "200 K": 15, "298 K": -11, "600 K": -135, "1000 K": -358}, "vibrational_entropy_J_per_K_mol_atoms": {"50 K": 1.9, "100 K": 8.6, "200 K": 21.3, "298 K": 30.3, "600 K": 47.1, "1000 K": 59.7}, "isochoric_heat_capacity_J_per_K_mol_atoms": {"50 K": 5.1, "100 K": 14.5, "200 K": 21.4, "298 K": 23.3, "600 K": 24.5, "1000 K": 24.8}, "isochoric_specific_heat_at_298_K_J_per_g_K": 0.23, "mean_on_site_force_constant_N_per_m": {"Ru": 262, "As": 162, "Te": 221}, "rms_displacement_along_one_axis_at_298_K_Å": {"Ru": 0.055, "As": 0.065, "Te": 0.06}, "rms_displacement_along_one_axis_at_0_K_Å": {"Ru": 0.031, "As": 0.037, "Te": 0.031}, "rms_displacement_by_axis_at_298_K_Å": {"Ru": {"a": 0.056, "b": 0.054, "c": 0.054}, "As": {"a": 0.066, "b": 0.063, "c": 0.066}, "Te": {"a": 0.061, "b": 0.058, "c": 0.058}}}, "ground_state": {"method": "r²SCAN", "program": "dft", "energy_above_hull_meV_per_atom": 136, "magnetic_order": "none"}, "notes_on_the_results": {"notes": ["The zone's boundary is listed only where a wave doubles the cell. The softest mode there has 53% of its kinetic energy on Te, 28% on Ru and 19% on As, and moves the atoms mostly along c. Te moves furthest.", "The spectrum has no gap wider than 6 cm⁻¹.", "The remaining notes are on the crystal's structure and ground state.", "The crystal lies 136 meV per atom above another structure of this formula, one from the Materials Project in space group P2_1/c too but with its atoms arranged differently.", "In r²SCAN, a gap as narrow as this crystal's is often half the real one, or less."]}, "run_times": {"this_property": ["r²SCAN single point, 82 runs: from 13 s (12 atoms, 256 k-points) to 1.8 min (24 atoms, 128 k-points) on 16 vCPUs, summing to 68 min.", "r²SCAN DFPT permittivity and Born charges with their ground state (12 atoms, 180 k-points, further k-points of its own for the field's response): 2.2 min on 16 vCPUs (Intel Xeon).", "phonopy, phonon spectrum and thermal properties from given force constants (12 atoms): 3 s on 4 vCPUs (AMD EPYC).", "phonopy, phonon density of states from given force constants (12 atoms): 2 s on 4 vCPUs (AMD EPYC).", "phonopy, phonon dispersion from given force constants (12 atoms): 1 s on 4 vCPUs (AMD EPYC).", "Together these used 19 vCPU-hours."]}}